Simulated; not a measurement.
{"formula": "Nb6FeNi", "space_group": "Pm-3", "property": "electric field gradients and quadrupole couplings", "method": {"name": "r²SCAN", "program": "dft", "known_error": "In our tests on 74 crystals, none a known magnet or with a U, 83 quadrupole couplings lay typically 10% from the measured ones, but small ones can be far off, and in four salts with nearly degenerate d orbitals Fe's Mössbauer splittings were mostly 1.6 to 3 times too large."}, "notes": ["The gradients are for atoms at rest. Vzz is the tensor's principal value of largest size. A coupling is the size of eQVzz/h, for the isotope's tabulated quadrupole moment Q (Stone, IAEA, INDC(NDS)-0833, 2021).", "The gradients are those of the magnetic state, whose order, uneven filling of the orbitals or slight distortion can give a site a gradient or an asymmetry that the structure's symmetry forbids. Where it makes a site's atoms differ, the largest is given. An NQR line leaves out the hyperfine field of that order, which would split it.", "The remaining notes are on the crystal's structure and ground state.", "r²SCAN puts the magnetic metals Cr, Fe and Co too low in energy beside many of their compounds, so one that has been made can seem unstable, most of all where that element is among its competing phases.", "r²SCAN can give a metal moments that are too large, or that the real one lacks, and can choose the wrong order."], "values": {"sites": {"Nb": {"Vzz_1e21_V_per_m2": 13.2, "asymmetry": 0.23, "Vzz_axis": "along ⟨100⟩ (towards a neighbouring Nb)", "isotope": "93Nb", "quadrupole_coupling_size_MHz": 102, "highest_NQR_line_MHz": 17.0}, "Fe": {"Vzz_1e21_V_per_m2": 0.0}, "Ni": {"Vzz_1e21_V_per_m2": 0.0}}}, "structure": {"cell": {"a": 5.088}, "sites": [["Nb", "6f", 0.2491, 0, 0.5], ["Fe", "1a", 0, 0, 0], ["Ni", "1b", 0.5, 0.5, 0.5]], "relaxed_in": "r²SCAN", "starting_structure": "a guess, made by putting other elements into another crystal's structure, and relaxing or resizing it with learned potentials"}, "ground_state": {"method": "r²SCAN", "program": "dft", "energy_above_hull_meV_per_atom": 56, "magnetic_order": "antiferromagnetic"}, "notes_on_the_results": {"notes": ["By Löwdin's projections, Nb's d orbitals hold 4.40 electrons, and dxy + dx²−y² − (dxz + dyz)/2 − dz² is −0.31, with z along the axis of Vzz. These counts move charge from anions to cations, so they compare only between sites with like neighbours, and to about 0.03 electron. A positive imbalance makes Vzz more positive, but uneven p orbitals, which aren't counted, often outweigh it."]}, "run_times": {"this_property": ["r²SCAN single point with electric field gradients, 2 runs (16 atoms, spin-polarised): 18 s (7×7×7 k-mesh) and 27 s (9×9×9 k-mesh) on 16 vCPUs (AMD EPYC).", "r²SCAN single point (16 atoms, 7×7×7 k-mesh, spin-polarised): 19 s on 16 vCPUs (AMD EPYC).", "Together these used 17 vCPU-minutes."]}}